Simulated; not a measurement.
{"formula": "Sc3MgIr2", "space_group": "P4/mmm", "property": "optical response and colour of a metal", "method": {"name": "r²SCAN", "program": "dft", "known_error": "In our tests on 21 metals, its reflectance near 633 nm missed the measured one by 4 percentage points in the median, but by 19 to 28 in copper, TiN and AuAl₂, and in an earlier test by 38 in VN."}, "notes": ["The spectrum is that of independent particles, without local fields or spin–orbit coupling. The free electrons' damping isn't calculated, but taken as 0.1 eV. The transitions between bands are smeared by 0.1 eV, and their lifetimes, which would smooth peaks and dips, are left out.", "A reflectance is a flat surface's at normal incidence, and the colour is that of its mirror reflection in daylight. They and ε are means over polarisations. The film is free-standing and has that mean ε, and the sunlight is AM1.5G. The sphere is far smaller than the wavelength, and a value for a range is a mean over photon energy.", "The lowest plasmon is taken as the first energy at which ε₁ rises through zero with an ε₂ under 2, or under 5 if that zero is sharp. The strongest peak of energy loss can lie far higher. Over 8 eV ε₁ often grazes zero, so the plasmon can be many eV wide, and another zero could have counted. Its energy hasn't been tested against measurement."], "values": {"unscreened_plasma_energy_of_free_electrons_eV": 3.98, "least_unscreened_plasma_energy_over_polarisations_eV": 3.68, "polarisation_of_plasmon_and_onset": "along c", "lowest_plasmon_eV": 11.93, "interband_onset_eV": null, "reflectance_percent": {"450 nm": 42, "550 nm": 47, "633 nm": 53, "650 nm": 54}, "permittivity_at_633_nm": {"ε1": -3.1, "ε2": 14}, "interband_ε2": {"0.5 eV": 49, "0.75 eV": 35, "1 eV": 39, "1.25 eV": 42, "1.5 eV": 25, "2 eV": 14, "3 eV": 11, "5 eV": 14}, "plasmonic_quality_−ε1/ε2_at_633_nm": 0.22, "colour_CIELAB": {"L*": 75, "a*": 2, "b*": 6, "C*": 6}, "sunlight_absorbed_by_an_opaque_piece_percent": 43, "daylight_through_a_10_nm_film_percent": 33, "width_of_hyperbolic_range_eV": 0.0, "absorption_of_a_small_sphere_in_water_um2_per_um3": {"400 to 700 nm": 20, "700 to 1350 nm": 5.1}, "mean_interband_ε2_from_800_to_2500_nm": 37}, "structure": {"cell": {"a": 3.128, "c": 11.889}, "sites": [["Sc", "1a", 0, 0, 0], ["Sc", "2g", 0, 0, 0.2809], ["Mg", "1d", 0.5, 0.5, 0.5], ["Ir", "2h", 0.5, 0.5, 0.1448]], "relaxed_in": "r²SCAN", "starting_structure": "a calculated one, made by putting other elements into a structure from the Materials Project or the Crystallography Open Database and relaxing it with the learned potential PET-OMat"}, "ground_state": {"method": "r²SCAN", "program": "dft", "energy_above_hull_meV_per_atom": 31, "magnetic_order": "none"}, "notes_on_the_results": {"notes": ["The free electrons' plasma energy is 3.98 eV (3.7 across c and 4.5 along c). The plasmon is given for light polarised along c, where the crystal conducts best. That polarisation's ε₁ first rises through zero at 2.40 eV, but with an ε₂ of 10 that is too damped to count as a plasmon. The lowest zero that is sharp, or has little loss, is the plasmon at 11.93 eV.", "Up to 8 eV, the mean ε₂ of the transitions between bands has local peaks of 50 at 0.5 eV, 46 at 1.2 eV and 16 at 4.8 eV. For light polarised along c, the ε₂ of the transitions between bands is already over 1 at 0.3 eV, the lowest energy that is looked at, so no onset is given. A clear window, in which it stays under 1 just above the plasmon, is looked for only where the plasmon lies under 5 eV.", "Between 0.5 and 5 eV, a small sphere of it in water absorbs with its most prominent peak at 3.28 eV, where its cross-section for each volume is 31 μm² per μm³ and ε is 1.4 + 7.4i for the polarisation that absorbs most. By 5 eV that cross-section has risen further, to 40. The sphere's plasmon needs ε₁ near −3.5 and a small ε₂.", "From 0.72 eV to 1.18 eV, ε₁ is negative for one polarisation and positive for another, and that is the widest of several such stretches. But to count as hyperbolic it has to be larger in size than ε₂ in both, and no such range is 0.05 eV wide. Within that stretch it comes nearest at 0.88 eV, where ε is 14 + 35i across c and −13 + 34i along c."]}, "run_times": {"this_property": ["r²SCAN single point with independent-particle optics (6 atoms, 512 k-points, 128-point k-mesh for the optics, 99 bands, k·p interpolation between the k-points): 51 s on 4 vCPUs (AMD EPYC)."]}}